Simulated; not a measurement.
{"formula": "SrNi4Sn6", "space_group": "I-42m", "property": "electric field gradients and quadrupole couplings", "method": {"name": "r²SCAN", "program": "our DFT code", "known_error": "In our tests on 74 crystals, 83 quadrupole couplings of various elements lay typically 10% from the measured ones, and within 25% four times in five, though small ones can be far off."}, "notes": ["The gradients are for atoms at rest. Vzz is the tensor's principal value of largest size. A coupling is the size of eQVzz/h, for the isotope's tabulated quadrupole moment Q (Stone, IAEA, INDC(NDS)-0833, 2021). A site's number counts its element's sites in the structure's order.", "Spin–orbit coupling is left out, which can move the gradients at and beside Sn. In our tests it moved some heavy elements' by next to nothing, and Bi's in Bi₂Se₃ by over half.", "The gradient at Ni is less sure than the known error says. In our repeats of gradients over 0.3 × 10²¹ V/m² that passed our other checks, our DFT code's and VASP's sizes differed by over a quarter at 17 of 48 sites of Ni and 12 of 44 of Ir, against 4% of all others."], "caution": "Some of these results are doubtful; see the notes after them.", "structure": {"cell": {"a": 6.819, "c": 9.433}, "sites": [["Sr", "2a", 0, 0, 0], ["Ni", "8i", 0.161, 0.161, 0.416], ["Sn", "4c", 0, 0.5, 0], ["Sn", "8i", 0.1886, 0.1886, 0.699]], "relaxed_in": "r²SCAN", "starting_structure": "a calculated one from the Open Quantum Materials Database"}, "values": {"sites": {"Sr": {"Vzz_1e21_V_per_m2": 5.4, "asymmetry": 0.0, "isotope": "87Sr", "quadrupole_coupling_size_MHz": 39.8, "highest_NQR_line_MHz": 6.63}, "Ni": {"Vzz_1e21_V_per_m2": -1.77, "asymmetry": 0.36, "Vzz_axis": "at 34° to its shortest bond (to Sn)", "isotope": "61Ni", "quadrupole_coupling_size_MHz": 6.95, "highest_NQR_line_MHz": 3.55}, "Sn1": {"Vzz_1e21_V_per_m2": 12.4, "asymmetry": 0.45}, "Sn2": {"Vzz_1e21_V_per_m2": -19.0, "asymmetry": 0.45}}}, "ground_state": {"method": "r²SCAN", "program": "our DFT code", "energy_above_hull_meV_per_atom": 95, "magnetic_order": "none"}, "notes_on_the_results": {"notes": ["By Löwdin's projections, Ni's d orbitals hold 8.96 electrons, and dxy + dx²−y² − (dxz + dyz)/2 − dz² is −0.03, with z along the axis of Vzz. These counts move charge from anions to cations, so they compare only between sites with like neighbours, and to about 0.03 electron. A positive imbalance makes Vzz more positive, but uneven p orbitals, which aren't counted, often outweigh it.", "At Sr, Sn1 and Sn2, a coarser mesh of k-points may change the gradient by up to a quarter, or by 0.04 × 10²¹ V/m² where it is small."]}, "run_times": {"this_property": ["Our DFT code, r²SCAN single point with electric field gradients (11 atoms, 10×10×10 k-mesh): 17 s on 16 vCPUs (AMD EPYC).", "Our DFT code, r²SCAN single point with electric field gradients (11 atoms, 432 k-points): 47 s on 4 vCPUs (Intel Xeon).", "Our DFT code, r²SCAN single point (11 atoms, 432 k-points): 68 s on 4 vCPUs (Intel Xeon).", "Together these used 12 vCPU-minutes."]}}